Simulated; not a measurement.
{"material": "Ca2Cu2Ga", "space_group": "Immm (71)", "method": "Plane-wave PAW DFT in our DFT code, on a perfect, fully ordered crystal, which may really be disordered, or stable only at another pressure or temperature. The main method, r²SCAN, relaxed it at 0 K within its space group, and searched its primitive cell for a lower electronic or magnetic state. Its Fermi surface is in r²SCAN, PBEsol, LAK (the meta-GGA of Lebeda, Aschebrock and Kümmel), HSE06 and r²SCAN with spin–orbit coupling, all from that structure and any moments, with no further search. Spin–orbit coupling is left out unless it's named. The interpolated bands were cut into sheets at a row of energies, for a thermal mean at 295 K, and Chambers's formula was summed over the electrons' semiclassical orbits on them, without magnetic breakdown. Except in any section on phonons, the scattering isn't calculated. Every state is assumed to have either the same mean free path λ or the same relaxation time, whose size then cancels from the weak-field Hall coefficient. In r²SCAN with spin–orbit coupling the sheets are the program's coarser ones, since the run with the usual ones failed. The Hall tensors for assumed scattering in r²SCAN with spin–orbit coupling, at 295 K, and any bands' parts of them, come instead from further runs, in which our own code summed the weak-field limit of Chambers's formula over the sheets' triangles, with no orbits. Those sheets were cut at the usual accuracy, though in r²SCAN with spin–orbit coupling without the program's optional refinement.", "definitions": "The Hall tensor R is that of E = (R B) × J, and is negative for electrons. Its mean is a third of its trace. The Hall density is 1/|eR|, from that mean, and counts the carriers only for a single round pocket. ρλ is the resistivity times an equal path, and its mean is that of the mean conductivity. The Hall mobility is the size of the mean R over the mean resistivity, so in an anisotropic metal it mixes directions. It's left out where the anisotropy is extreme, or puts it above the mobility for every choice of axes. The ballistic conductance is per area of the named plane. x lies along a, y in the plane of a and b, and z at right angles to both.", "tests": "Our tests, as shares of a Hall tensor's largest component (or of 0.5e-10 m³/C, if that is more), for assumed scattering: in the main method, finer meshes and sheets moved about 4,000 metals' tensors at 0 K by a median 0.3%, about one in 100 by over 10%, and the worst by 56%. Our own sum over the triangles stands in for the orbits where the usual sheets failed, where ρλ differs over tenfold between directions, or where the tensors at 0 and 295 K lie very far apart. In PBEsol, VASP with BoltzTraP2 repeated 131 cells of up to 8 atoms within a median 2.5% for equal paths and 5% for equal times, though a tenth were over about 20% off, and the worst 73%. The finer settings moved the mean transverse magnetoresistance at 100 T nm by a median 0.3% of itself and up to 20%, where it's over 0.001%. HSE06's k-mesh is twice as coarse as the others', and neither it nor the phonons' meshes were tested.", "lab_check": "Our Hall coefficients missed their lab check, which was fixed beforehand for equal paths. In 15 nonmagnetic compounds at room temperature, two of them silicides and none an aluminide, the main method's differed from the measured ones by a median 59%, with one sign wrong, and 5 of 14 elements' signs were wrong too. For equal times the compounds' differed by 57%, with no sign wrong. With the phonons' own scattering they differed by 39%, with no sign wrong, in the 14 that gave a value. Most of the measurements are of films or were read off figures, and three doubtful ones were left out. Other studies of three of our worst misses, which we looked for only afterwards, differ from those used by up to tenfold and lie nearer to ours, so these figures may overstate our errors up to twofold.", "doubts": ["Some of these results are doubtful; see the notes after them."], "with_the_phonons'_scattering": "Its phonons weren't calculated, so its stability is unchecked too.", "Hall_coefficient_at_295_K_for_assumed_scattering_1e-10_m3_C": {"r²SCAN": {"equal_mean_free_paths": {"field along a": -2.97, "field along b": 2.88, "field along c": 3.43, "mean": 1.11}, "equal_relaxation_times": {"field along a": -2.84, "field along b": 0.789, "field along c": 1.39, "mean": -0.221}}, "PBEsol": {"equal_mean_free_paths": {"field along a": -3.09, "field along b": 3.08, "field along c": 3.17, "mean": 1.06}, "equal_relaxation_times": {"field along a": -3.24, "field along b": 0.737, "field along c": 1.03, "mean": -0.49}}, "LAK": {"equal_mean_free_paths": {"field along a": -2.86, "field along b": 2.64, "field along c": 3.56, "mean": 1.11}, "equal_relaxation_times": {"field along a": -2.54, "field along b": 0.789, "field along c": 1.56, "mean": -0.065}}, "HSE06": {"equal_mean_free_paths": {"field along a": -5.88, "field along b": 1.93, "field along c": 2.93, "mean": -0.341}, "equal_relaxation_times": {"field along a": -4.72, "field along b": 0.061, "field along c": 0.946, "mean": -1.24}}, "r²SCAN with spin–orbit coupling": {"equal_mean_free_paths": {"field along a": -2.95, "field along b": 2.93, "field along c": 3.43, "mean": 1.14}, "equal_relaxation_times": {"field along a": -2.79, "field along b": 0.839, "field along c": 1.4, "mean": -0.181}}}, "its_mean_for_equal_paths": {"sign": "The methods disagree on its sign.", "range_across_methods_1e-10_m3_C": 1.48, "as_percent_of_their_mean_size": 160.0, "equal_times_give_the_opposite_sign_in": ["r²SCAN", "PBEsol", "LAK", "r²SCAN with spin–orbit coupling"]}, "by_band_in_r²SCAN_for_equal_paths": {"about": "The bands near the Fermi level, upwards in energy, but for those with next to no part. Two that a screw axis sticks together on a face of the zone count as one.", "bands": [{"percent_of_the_conductivity": 23.3, "part_of_the_mean_Hall_coefficient_1e-10_m3_C": 2.35}, {"percent_of_the_conductivity": 76.5, "part_of_the_mean_Hall_coefficient_1e-10_m3_C": -1.07}, {"percent_of_the_conductivity": 0.1, "part_of_the_mean_Hall_coefficient_1e-10_m3_C": -0.169}]}, "magnetoresistance": {"about": "The rise of the resistivity in a field, in % and to no finer than 0.001, for equal paths. It depends only on the field times the path. A mean is over fields and currents along x, y and z. These values have no lab check.", "transverse_mean": {"r²SCAN": {"100 T nm": 1.7, "1000 T nm": 51.0}, "PBEsol": {"100 T nm": 1.8, "1000 T nm": 50.0}, "LAK": {"100 T nm": 1.7, "1000 T nm": 51.0}, "HSE06": {"100 T nm": 1.9, "1000 T nm": 51.0}, "r²SCAN with spin–orbit coupling": {"100 T nm": 1.7, "1000 T nm": 51.0}}, "longitudinal_mean": {"r²SCAN": {"100 T nm": 0.84, "1000 T nm": 18.0}, "PBEsol": {"100 T nm": 0.93, "1000 T nm": 19.0}, "LAK": {"100 T nm": 0.83, "1000 T nm": 18.0}, "HSE06": {"100 T nm": 0.88, "1000 T nm": 19.0}, "r²SCAN with spin–orbit coupling": {"100 T nm": 0.8, "1000 T nm": 18.0}}, "in_r²SCAN_at_100_T_nm": {"field along x": {"current along x": 0.25, "current along y": 0.46, "current along z": 1.7}, "field along y": {"current along x": 1.6, "current along y": 0.72, "current along z": 3.4}, "field along z": {"current along x": 1.6, "current along y": 1.4, "current along z": 1.5}}}, "Fermi_surface": {"r²SCAN": {"rho_lambda_1e-16_ohm_m2": {"along a": 10.6, "along b": 16.4, "along c": 37.5, "mean": 16.5}, "mean_speed_1e5_m_s": 6.7, "ballistic_conductance_1e15_S_m2": {"(001)": 0.222, "(100)": 0.557, "(010)": 0.439, "(110)": 0.563, "(101)": 0.532, "(011)": 0.393, "(111)": 0.539}}, "PBEsol": {"rho_lambda_1e-16_ohm_m2": {"along a": 10.5, "along b": 15.4, "along c": 29.6, "mean": 15.5}, "mean_speed_1e5_m_s": 6.3, "ballistic_conductance_1e15_S_m2": {"(001)": 0.271, "(100)": 0.575, "(010)": 0.475, "(110)": 0.584, "(101)": 0.555, "(011)": 0.426, "(111)": 0.561}}, "LAK": {"rho_lambda_1e-16_ohm_m2": {"along a": 10.7, "along b": 16.3, "along c": 37.2, "mean": 16.5}, "mean_speed_1e5_m_s": 6.78, "ballistic_conductance_1e15_S_m2": {"(001)": 0.223, "(100)": 0.554, "(010)": 0.441, "(110)": 0.563, "(101)": 0.53, "(011)": 0.395, "(111)": 0.539}}, "HSE06": {"rho_lambda_1e-16_ohm_m2": {"along a": 10.6, "along b": 16.6, "along c": 40.1, "mean": 16.7}, "mean_speed_1e5_m_s": 8.04, "ballistic_conductance_1e15_S_m2": {"(001)": 0.207, "(100)": 0.549, "(010)": 0.433, "(110)": 0.559, "(101)": 0.527, "(011)": 0.388, "(111)": 0.535}}, "r²SCAN with spin–orbit coupling": {"rho_lambda_1e-16_ohm_m2": {"along a": 10.6, "along b": 16.4, "along c": 37.5, "mean": 16.5}, "mean_speed_1e5_m_s": 6.66, "ballistic_conductance_1e15_S_m2": {"(001)": 0.222, "(100)": 0.557, "(010)": 0.439, "(110)": 0.563, "(101)": 0.532, "(011)": 0.393, "(111)": 0.538}}}, "at_0_K": {"Hall_coefficient_1e-10_m3_C": {"r²SCAN": {"equal_mean_free_paths": {"field along a": -2.56, "field along b": 3.88, "field along c": 3.91, "mean": 1.74}, "equal_relaxation_times": {"field along a": -2.73, "field along b": 0.904, "field along c": 1.4, "mean": -0.143}}}, "largest_change_of_a_component_with_finer_meshes_and_sheets_in_r²SCAN": {"equal_mean_free_paths": {"1e-10_m3_C": 0.035, "percent_of_the_largest_component": 0.9}, "equal_relaxation_times": {"1e-10_m3_C": 0.019, "percent_of_the_largest_component": 0.7}}}, "copper_calculated_likewise": {"Hall_coefficient_at_295_K_1e-10_m3_C": {"with_the_phonons'_scattering": {"r²SCAN": -0.399, "PBEsol": -0.389, "RPBE": -0.477}, "equal_mean_free_paths": {"r²SCAN": -0.357, "PBEsol": -0.358, "LAK": -0.35, "HSE06": -0.375}, "equal_relaxation_times": {"r²SCAN": -0.452, "PBEsol": -0.453, "LAK": -0.444, "HSE06": -0.472}}, "transverse_magnetoresistance_at_100_T_nm_percent": {"r²SCAN": 0.027, "PBEsol": 0.027, "LAK": 0.027, "HSE06": 0.028}}, "structure_in_r²SCAN": {"conventional_cell": {"lengths_A": [4.2712, 5.3455, 8.9778], "angles_deg": [90.0, 90.0, 90.0]}, "primitive_vectors_A": [[-2.1356, 2.6727, 4.4889], [2.1356, -2.6727, 4.4889], [2.1356, 2.6727, -4.4889]], "fractional_sites": [["Ca", 0.3061, 0.3061, 0.0], ["Ca", 0.6939, 0.6939, 0.0], ["Cu", 0.2522, 0.0, 0.2522], ["Cu", 0.7478, 0.0, 0.7478], ["Ga", 0.0, 0.5, 0.5]]}, "notes_on_the_results": {"doubts": ["The mean Hall coefficient's sign depends on the scattering: r²SCAN's for equal paths is the opposite of that for equal times, and so may be wrong.", "In r²SCAN its ρλ differs 3.5-fold between directions, so a polycrystal's Hall coefficient can lie far from this mean."]}, "run_times": ["r²SCAN relaxation of the crystal, with a search for lower electronic states, in our DFT code (5 atoms): 429 s on 32 vCPUs (AMD EPYC).", "r²SCAN Fermi sheets at 295 K, with their orbits in a magnetic field, in our DFT code (5 atoms): 197 s on 16 vCPUs (Intel Xeon).", "r²SCAN Fermi sheets at 0 K, with their orbits in a magnetic field, in our DFT code, 2 runs (5 atoms): 25 to 80 s each on 16 vCPUs (AMD EPYC, Intel Xeon).", "PBEsol Fermi sheets at 295 K, with their orbits in a magnetic field, in our DFT code (5 atoms): 169 s on 16 vCPUs (AMD EPYC).", "LAK Fermi sheets at 295 K, with their orbits in a magnetic field, in our DFT code (5 atoms): 214 s on 16 vCPUs (Intel Xeon).", "HSE06 Fermi sheets at 295 K, with their orbits in a magnetic field, in our DFT code (5 atoms): 517 s on 16 vCPUs (Intel Xeon).", "r²SCAN with spin–orbit coupling Fermi sheets at 295 K, with their orbits in a magnetic field, in our DFT code, in which at least one calculation stopped for want of memory: 273 s on 16 vCPUs (Intel Xeon).", "r²SCAN with spin–orbit coupling Fermi sheets at 295 K, with their orbits in a magnetic field, in our DFT code (5 atoms): 95 s on 16 vCPUs (Intel Xeon).", "r²SCAN with spin–orbit coupling Fermi sheets at 295 K, for the sum over their triangles, in our DFT code (5 atoms): 127 s on 16 vCPUs (Intel Xeon)."]}